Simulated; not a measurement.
{"formula": "LiNpF4", "space_group": "C2/c", "property": "relaxed structure and formation energy", "method": {"name": "r²SCAN", "program": "dft", "known_error": "On compounds of Pa to Cm in our tests, with or without rVV10, it missed over 50 measured formation enthalpies by 0.07 to 0.08 eV per atom and 147 volumes by 2.2% on average."}, "notes": ["A learned potential took the relaxation's first steps, and DFT finished it. No distortion of lower symmetry was looked for, except any that an order of spins or orbitals brings, so the crystal may be unstable against one.", "The values with spin–orbit coupling rest on a further run, with no atom moved and the spins started along c. All the others leave it out. With Pa to Cm we haven't tested the coupling's effect on the formation energy against measurement, and it can differ much between functionals and between programs.", "The hull is built from a list of measured and predicted phases of these elements, in the same method. Most of those were relaxed by a learned potential and then loosely by DFT, which in a few left the potential's cell as it was.", "In our tests the cohesive energies of Th to Cm missed by up to 1 eV per atom.", "A label such as F1 counts that element's sites, in the structure's order.", "The formation energy is relative to bcc Li, α-Np and F₂ molecules.", "Our list of phases has no other structure of this formula, so none was compared.", "A partly filled 5f shell has several states in r²SCAN, and a calculation can end in one that is up to 0.1 eV per atom above the lowest, with another gap and another ranking of the magnetic orders.", "The moments on neptunium are the spins alone, without the orbital moment, which opposes the spin and is usually as large or larger. The real moments on neptunium, and their order, may be quite different, or they may vanish.", "Neptunium has no stable isotope, so this crystal is radioactive.", "Its gap is called direct or indirect in the zone of the magnetic cell, which is twice as large as the crystal's primitive cell and folds its bands. r²SCAN puts the filled 5f levels of neptunium too high and the empty ones too low, so the real gap may be much wider than r²SCAN's, as it was by 1.5 to 2 eV in our tests of three dioxides.", "With spin–orbit coupling a gap in r²SCAN is usually too narrow, so it needn't be nearer the real one than the gap without.", "r²SCAN can choose the wrong magnetic order, or give one to a crystal that really has none."], "caution": "Some of these results are doubtful; see the notes after them.", "values": {"formation_energy_eV_per_atom": -3.815, "energy_above_hull_meV_per_atom": 55, "cohesive_energy_eV_per_atom": 5.39, "band_gap_eV": 2.02, "gap_is_direct": true, "least_direct_gap_eV": 2.02, "density_g_per_cm3": 6.6, "volume_Å3_per_atom": 13.42, "magnetic_order": "antiferromagnetic", "kind_of_order_is_decided_in_this_method": true, "net_moment_μB_per_formula_unit": 0.0, "formation_energy_with_spin_orbit_eV_per_atom": -3.771, "band_gap_with_spin_orbit_eV": 1.83, "dimensions_of_bonding": 3, "is_polar": false, "nearest_neighbours_Å": {"Li–F": 1.89, "Np–F": 2.38}, "neighbours": {"Li": "4 F (2 at 1.89 and 2 at 1.90 Å) [LiF₄ tetrahedron, angles 104 to 124°]", "Np": "8 F at 2.38 to 2.44 Å [NpF₈ triangular dodecahedron]", "F1": "1 Li at 1.89 Å and 2 Np at 2.39 and 2.43 Å", "F2": "1 Li at 1.90 Å and 2 Np at 2.38 and 2.44 Å"}, "shortest_distances_of_other_pairs_Å": {"Li–Np": 3.71, "Li–Li": 3.82, "Np–Np": 3.9}, "lowest_mixture_of_other_formulas": [{"formula": "NpF3", "space_group": "P6_3cm", "share_of_atoms": 0.667, "formation_energy_eV_per_atom": -4.219, "structure_is_by_analogy": true}, {"formula": "LiF", "space_group": "Fm-3m", "share_of_atoms": 0.333, "formation_energy_eV_per_atom": -3.171, "structure_is_from": "the Materials Project"}], "energy_above_that_mixture_meV_per_atom": 55}, "structure": {"cell": {"a": 7.424, "b": 11.518, "c": 5.23, "beta": 133.94}, "sites": [["Li", "4e", 0, 0.1211, 0.25], ["Np", "4e", 0, 0.6258, 0.25], ["F", "8f", 0.1533, 0.2064, 0.1341], ["F", "8f", 0.2274, 0.4556, 0.3216]], "relaxed_in": "r²SCAN", "before_relaxation": {"source": "a calculated one from the Alexandria database", "space_group": "C2/c", "cell": {"a": 7.553, "b": 11.498, "c": 5.327, "beta": 134.24}, "sites": [["Li", "4e", 0, 0.1216, 0.25], ["Np", "4e", 0, 0.6258, 0.25], ["F", "8f", 0.1589, 0.2074, 0.1377], ["F", "8f", 0.2272, 0.4575, 0.3143]]}}, "notes_on_the_results": {"notes": ["Through its 4 F, Li shares corners with 8 Np. Through its 8 F, Np shares edges with 4 Np, and corners with 8 Li.", "Against the structure on which the magnetic orders were first compared, the lowest one's relaxation strains the crystal by up to 2.5% and shifts atoms by up to 0.09 Å."]}, "run_times": {"relaxation_and_ground_state": ["The learned potential PET-OMat, first guess at the structure, which DFT may not use (12 atoms): 7 s on 4 vCPUs (Intel Xeon).", "r²SCAN single point, 8 runs (spin-polarised): from 30 s (12 atoms, 60 k-points, light settings) to 69 s (24 atoms, 30 k-points, light settings) on 4 vCPUs (Intel Xeon), summing to 6.4 min.", "r²SCAN single point, 11 runs (24 atoms, spin-polarised): from 13 s (30 k-points, light settings) to 3.6 min (128 k-points) on 16 vCPUs, summing to 11 min.", "r²SCAN relaxation, 4 runs (spin-polarised): from 41 s (12 atoms, 60 k-points, 13 steps) to 3.9 min (24 atoms, 32 k-points, 8 steps) on 16 vCPUs, summing to 6.8 min.", "r²SCAN single point with band energies, 3 runs (24 atoms, spin-polarised): from 71 s (24 k-points, bands at 21 k-points) to 2.9 min (128 k-points, bands at 115 k-points) on 16 vCPUs, summing to 5.4 min.", "r²SCAN+SOC single point with band energies, 2 runs (24 atoms, 24 k-points): 16 min (bands at 21 k-points) and 26 min (with a search for the band edges over many further k-points) on 16 vCPUs.", "Together these used 18 vCPU-hours."]}}